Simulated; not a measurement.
{"formula": "ScTi3", "space_group": "Pmm2", "property": "plasma frequency and Fermi velocity", "method": {"name": "r²SCAN", "program": "The DFT code and BoltzTraP2 26.3.1", "known_error": "In our tests on 28 metals, its plasma frequencies missed the measured ones by 13% in the median and were mostly too high, most of all in the magnets Fe and FeSn, at 1.7 and 2.6 times the measured."}, "notes": ["BoltzTraP2 interpolated the bands from 236 irreducible k-points. The sums over the Fermi surface are at 300 K, without spin–orbit coupling. The plasma frequency is Drude's, unscreened. All electrons are taken to have one mean free path λ, which isn't calculated. Correlations that make electrons heavier are left out.", "These are the figures of the magnetic order that is given, and can change much with that order."], "caution": "The crystal's structure or ground state is in some doubt; see the notes after the results.", "structure": {"cell": {"a": 3.021, "b": 4.735, "c": 5.28}, "sites": [["Sc", "1a", 0, 0, 0], ["Ti", "1b", 0, 0.5, 0.3402], ["Ti", "1c", 0.5, 0, 0.4984], ["Ti", "1d", 0.5, 0.5, 0.811]], "relaxed_in": "r²SCAN", "starting_structure": "a calculated one from the Alexandria database"}, "values": {"plasma_frequency_eV": 2.66, "rms_fermi_velocity_1e5_m_per_s": 2.72, "resistivity_times_mean_free_path_1e-16_ohm_m2": 20.3, "lowest_plasma_frequency_eV": 2.28, "highest_plasma_frequency_eV": 2.9, "resistivity_times_mean_free_path_along_best_axis_1e-16_ohm_m2": 17.4, "resistivity_times_mean_free_path_along_worst_axis_1e-16_ohm_m2": 24.8}, "ground_state": {"method": "r²SCAN", "program": "dft", "energy_above_hull_meV_per_atom": 78, "magnetic_order": "antiferromagnetic"}, "notes_on_the_results": {"notes": ["The plasma frequency is 2.90 eV along c, 2.76 along a and 2.28 along b, with a root mean square of 2.66. On their own k-mesh, these sums have 0.69 states per eV and atom at the Fermi level.", "The resistivity times λ is 17.4 × 10⁻¹⁶ Ω m² along c, 20.0 along a and 24.8 along b, with a harmonic mean of 20.3.", "The remaining notes are on the crystal's structure and ground state.", "DFT often gives a metal weak moments that the real one lacks, so this one's may not be real."]}, "run_times": {"this_property": ["r²SCAN single point with band energies, 3 runs (8 atoms, 1,344 k-points, spin-polarised): from 93 s (bands at 92 k-points) to 1.9 min (bands at 320 k-points) on 16 vCPUs (Intel Xeon), summing to 5.2 min.", "BoltzTraP2, band interpolation and Boltzmann transport, 2 runs (8 atoms, 22 bands): 5 s (236 irreducible k-points) and 6 s (92 irreducible k-points) on 4 vCPUs (AMD EPYC).", "Together these used 83 vCPU-minutes."]}}